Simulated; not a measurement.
{"formula": "La6Ag5Al", "space_group": "Cmmm", "property": "Bader charges", "method": {"name": "r²SCAN, with Bader's analysis of the density", "program": "our DFT code", "known_error": "In our tests on over 100 crystals, our DFT code's and VASP's mean charges of an element differed by 0.01 e in the median, and by about 0.3 e at most, in perchlorates, where our DFT code's match a calculation with all the electrons."}, "notes": ["Sites are numbered by element in the order of the structure's list, and are given only where an element's atoms differ by 0.05 e or more.", "A Bader charge is not an oxidation state: in a salt it's usually smaller, and in an alloy it also counts how the atoms share the space.", "Our own script averages the atoms' charges, and gives any maximum of the density on a bond between two like atoms of a non-metal or metalloid to those atoms.", "Electrons between the atoms, as in an electride, count as an atom's unless the density has a maximum there."], "values": {"mean_charges_e": {"La": 1.28, "Ag": -1.29, "Al": -1.2}, "charges_of_unlike_sites_e": {"Ag1": -1.23, "Ag2": -1.31, "Ag3": -1.31}, "mean_basin_volumes_Å3": {"La": 25.1, "Ag": 30.5, "Al": 30.6}}, "structure": {"cell": {"a": 5.348, "b": 16.142, "c": 7.733}, "sites": [["La", "4k", 0, 0, 0.2447], ["La", "8n", 0, 0.3322, 0.2537], ["Ag", "2b", 0.5, 0, 0], ["Ag", "4i", 0, 0.1682, 0], ["Ag", "4j", 0, 0.1557, 0.5], ["Al", "2c", 0.5, 0, 0.5]], "relaxed_in": "r²SCAN", "starting_structure": "a calculated one from the Alexandria database"}, "ground_state": {"method": "r²SCAN", "program": "our DFT code", "energy_above_hull_meV_per_atom": 20, "magnetic_order": "none"}, "run_times": {"this_property": ["Our DFT code, r²SCAN single point with Bader charges (12 atoms, 270 k-points): 18 s on 16 vCPUs (AMD EPYC)."]}}